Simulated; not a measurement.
{"formula": "Ta5Nb4Al", "space_group": "C2/m", "property": "plasma frequency and Fermi velocity", "method": {"name": "r²SCAN", "program": "The DFT code and BoltzTraP2 26.3.1", "known_error": "In our tests on 28 metals, its plasma frequencies missed the measured ones by 13% in the median and were mostly too high, most of all in the magnets Fe and FeSn, at 1.7 and 2.6 times the measured."}, "notes": ["BoltzTraP2 interpolated the bands from 15373 irreducible k-points. The sums over the Fermi surface are at 300 K, without spin–orbit coupling. The plasma frequency is Drude's, unscreened. All electrons are taken to have one mean free path λ, which isn't calculated. Correlations that make electrons heavier are left out."], "structure": {"cell": {"a": 13.794, "b": 4.611, "c": 5.633, "beta": 97.38}, "sites": [["Ta", "2a", 0, 0, 0], ["Ta", "4i", 0.2026, 0, 0.9018], ["Ta", "4i", 0.4009, 0, 0.2829], ["Nb", "4i", 0.199, 0, 0.4006], ["Nb", "4i", 0.402, 0, 0.786], ["Al", "2c", 0, 0, 0.5]], "relaxed_in": "r²SCAN", "starting_structure": "a calculated one from the Alexandria database"}, "values": {"plasma_frequency_eV": 3.22, "rms_fermi_velocity_1e5_m_per_s": 2.74, "resistivity_times_mean_free_path_1e-16_ohm_m2": 14.6, "lowest_plasma_frequency_eV": 2.84, "highest_plasma_frequency_eV": 3.65, "resistivity_times_mean_free_path_along_best_axis_1e-16_ohm_m2": 11.7, "resistivity_times_mean_free_path_along_worst_axis_1e-16_ohm_m2": 18.1}, "ground_state": {"method": "r²SCAN", "program": "dft", "energy_above_hull_meV_per_atom": 56, "magnetic_order": "none"}, "notes_on_the_results": {"notes": ["The plasma frequency is 3.65 eV along c, 3.12 normal to the bc plane and 2.84 along b, with a root mean square of 3.22. On their own k-mesh, these sums have 0.94 states per eV and atom at the Fermi level.", "The resistivity times λ is 11.7 × 10⁻¹⁶ Ω m² at 2° from the normal to the ab plane, 15.3 at 2° from a and 18.1 along b, with a harmonic mean of 14.6."]}, "run_times": {"this_property": ["r²SCAN single point with band energies, 25 runs (10 atoms, 270 k-points): from 10 s (bands at 119 k-points) to 44 s (bands at 1,537 k-points) on 16 vCPUs (AMD EPYC), summing to 11 min.", "BoltzTraP2, band interpolation and Boltzmann transport, 4 runs (10 atoms, 7 bands): from 3 s (119 irreducible k-points) to 26 s (2,482 irreducible k-points) on 4 vCPUs (Intel Xeon), summing to 38 s.", "BoltzTraP2, band interpolation and Boltzmann transport, 2 runs (10 atoms, 7 bands): 2.5 min (7,540 irreducible k-points) and 12 min (15,373 irreducible k-points) on 32 vCPUs.", "Together these used 11 vCPU-hours."]}}